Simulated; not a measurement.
{"formula": "WTe2", "space_group": "P2_1/m", "property": "band gap", "method": {"name": "HSE06, without phonons or spin–orbit coupling, but for the values that name the coupling", "program": "dft", "known_error": "In our tests HSE06 closed several narrow gaps, of up to 0.3 eV, and an optical one of 0.75 eV. A zero can also be false where the real crystal has a lower symmetry."}, "notes": ["The calculation keeps the crystal's symmetry, so it could miss a gap that needs orbitals or charges to order, or atoms to pair."], "caution": "The crystal's structure or ground state is in some doubt; see the notes after the results.", "values": {"band_gap_eV": 0.0, "band_gap_with_spin_orbit_eV": 0.0}, "measured": ["Measured on WTe2 (1T', 6-layer polytype): band gap 0.06 eV (quantum spin Hall monolayer on bilayer graphene/6H-SiC, scanning tunneling spectroscopy).", "Measured on WTe2 (1T'): band gap 0.06 eV (monolayer, film, epitaxial, approximate, spin-orbit gap, STS and ARPES).", "Measured on WTe2 (1T' monolayer, Pmn21): band gap 0.06 eV (monolayer, film, ARPES)."], "structure": {"cell": {"a": 6.277, "b": 3.5, "c": 14.393, "beta": 91.55}, "sites": [["W", "2e", 0.1781, 0.25, 0.0075], ["W", "2e", 0.6772, 0.25, 0.4927], ["Te", "2e", 0.0673, 0.25, 0.3988], ["Te", "2e", 0.4287, 0.25, 0.6445], ["Te", "2e", 0.5804, 0.25, 0.1011], ["Te", "2e", 0.9118, 0.25, 0.8555]], "relaxed_in": "r²SCAN+rVV10", "starting_structure": "a calculated one from the Alexandria database"}, "ground_state": {"method": "r²SCAN+rVV10", "program": "dft", "energy_above_hull_meV_per_atom": 0, "band_gap_eV": 0.0, "band_gap_with_spin_orbit_eV": 0.0, "magnetic_order": "none"}, "notes_on_the_results": {"notes": ["The valence and conduction bands overlap, by at least 0.19 eV.", "When HSE06 is made self-consistent with spin–orbit coupling, any gap is still under 0.05 eV.", "The remaining notes are on the crystal's structure and ground state.", "The ground state's bands, in r²SCAN+rVV10, touch or overlap only slightly, and that functional can close a real gap."]}, "run_times": {"this_property": ["HSE06 single point with band energies (12 atoms, 70 k-points, bands at 4 k-points): 58 s on 16 vCPUs (AMD EPYC).", "HSE06 single point (12 atoms, 70 k-points): 30 s on 16 vCPUs (AMD EPYC).", "HSE06+SOC single point with band energies (12 atoms, 70 k-points, bands at 2 k-points): 8.9 min on 16 vCPUs (AMD EPYC).", "Together these used 2.8 vCPU-hours."]}}